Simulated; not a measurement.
{"film": "amorphous InGaZnO₄ (cooled at 270 K/ps)", "defect": "two H in an oxygen vacancy", "method": "Plane-wave PAW DFT in VASP 6.6.1, with the potentials In_d, Ga_d_GW, Zn, O and H, at 450 eV, in a periodic amorphous cell of about 72 metal atoms, made self-consistent at the one k-point (¼, ¼, ¼). Each run begins with a rough one in PBEsol, which in a charged cell gives a BRMIX warning, as it starts from neutral atoms. Every run is a single point at a structure that r²SCAN relaxed in our DFT code, in a cell that a learned potential had quenched. A defect's structure is a minimum from a search about one site. It needn't be the lowest there, nor its charge the stable one. The cell has one defect for about 100 O, and a uniform background cancels any charge. Its O are matched to the perfect film's by the least movement, which also names any vacant site, and a distance from the defect is from the nearest of that site and its H. r²SCAN and LAK are meta-GGAs, and HSE06 is a screened hybrid. A quadrupole coupling, as NMR sees it, is C_Q = eQV_zz/h, where V_zz is the largest principal value in size of the electric field gradient at the nucleus, with the atoms at rest and no spin. η is that tensor's asymmetry, from 0 to 1, and near 1 the sign of C_Q means little. Q is 2.85783 for ²H, −25.58 for ¹⁷O, 772 for ¹¹⁵In, 107 for ⁷¹Ga and 122 for ⁶⁷Zn, in mb (Pyykkö, Mol. Phys. 116, 1328, 2018), the last good to 8%. The cores are frozen, so their polarisation is left out. The atoms described are any H, any hydroxyl's O, the nearest metal to any H on metal and, where electrons are trapped, the nearby metal or pair of metals whose spheres gain most s electrons in r²SCAN. Beside an H, those must also match the metals that hold the electrons in our DFT code. If that leaves no O or no metal, the most changed one is added, which is that within 4 Å whose 1s level the defect moves most, up or down. In, Ga and Zn count as bonded to O within 2.65, 2.35 and 2.5 Å, and to H within 2.45, 2.2 and 2.25, and H to O within 1.3.", "film's_making": "The film is modelled by 8 cubic, periodic and stoichiometric cells of 168 atoms, with no surface and no hydrogen of their own. A learned potential cooled each from a melt, at 270 K/ps from 1,900 to 700 K, at no pressure. r²SCAN relaxed the cells to zero pressure, though a cube keeps a shear stress of about 1 GPa, and aged them: it put a vacancy (neutral, and +2) or a proton at each O, or a hydride beside each metal atom, relaxed, undid that and relaxed again, and kept any form that was over 0.04 eV lower with no O–O or metal–metal bond. A wider search can still find lower ones. A sputtered or ALD film isn't made so, and its structure may differ.", "known_errors": "Against PySCF's r²SCAN with all electrons in 11 small molecules, the gradients at In, Ga and Zn were on average 10 to 12% too small with the usual potentials, and 2 to 4% with semicore ones, which free the next s and p shells. With either they were about 4% too small at O, and 3% too large at H. In four cells of amorphous InGaZnO₄, semicore potentials raised In's by 10%, Ga's by 9% and Zn's by 4%. No value here is corrected for that. In five defects' cells with the usual potentials, a cutoff of 600 eV or four k-points moved an element's in r²SCAN by under 1% on average. No larger cell was tried, and no second code has repeated a film.", "lab_check": "Against seven measured couplings of Zn, Ga and O in crystalline oxides and hydroxides, r²SCAN's median miss was 20%, which misses our bar of 15%, LAK's 20% and HSE06's 18%. r²SCAN's were 20 to 26% too small at three Ga, 43% at the one Zn, and up to 17% too large at three O. With semicore potentials, which we tried afterwards, its median miss was 18%. We found none at In or H, or in a film.", "series": "Quadrupole couplings: pairs of H in oxygen vacancies in amorphous InGaZnO₄ (cooled at 270 K/ps)", "cell": {"name": "cell 4, site 79", "atoms_with_no_defect": "In24 Ga24 Zn24 O96", "side_Å": 12.87, "film's_density_g/cm³": 5.75}, "charge": "0", "hydrogen_is": "two H on metals", "metals_about_the_vacant_site_in_the_perfect_film": "InGaZn2", "atoms_within_4_Å_of_the_defect_or_described_below,_by_their_numbers_in_this_cell,_xyz_in_Å": "the vacant site: 0.81 0.14 -0.45; H 167: 0.00 0.00 0.00; H 168: 2.10 0.17 -0.63; Ga 26: 1.74 -0.92 0.59; Zn 61: -0.78 -0.62 -1.44; Zn 58: -0.93 1.51 0.08; In 13: 1.66 1.30 -2.06; O 165: 0.41 -2.11 1.23; O 81: -2.40 0.38 -0.69; O 98: 4.55 -0.24 -1.12; O 73: 2.78 -2.27 -0.27; O 106: 2.18 0.18 2.02; O 113: 0.01 2.53 -1.34; O 139: -0.14 0.42 -2.97; O 121: 2.48 -0.40 -3.32; O 148: 3.44 2.49 -1.43; O 161: -0.70 2.04 1.93; O 87: -0.88 -2.50 -1.41; In 4: 3.58 -1.88 -2.30; Ga 27: -1.00 -1.69 2.36; O 133: -2.26 -0.29 2.25; Ga 39: 4.86 1.39 -1.83; In 12: 1.31 2.13 2.47; Zn 67: 0.07 -3.54 -0.07; O 122: 2.12 3.38 0.96; Zn 54: -3.76 -0.18 0.77; Zn 60: -1.09 2.25 -3.11; O 99: 2.09 2.58 -3.69; Ga 47: -1.94 1.37 3.14; Zn 52: 0.77 4.14 -0.46", "nuclei": [{"nucleus": "²H of atom 167", "is": "an H on metal", "neighbours_(and_how_many_O_each_metal_has)": "Zn at 1.75 Å (3 O), Zn at 1.78 Å (3 O), Ga at 2.05 Å (3 O); nearest O at 2.48 and 2.53 Å; H at 2.20 Å", "C_Q_MHz": {"r²SCAN": -0.037, "LAK": -0.038, "HSE06": -0.04}, "η": {"r²SCAN": 0.24, "LAK": 0.25, "HSE06": 0.23}}, {"nucleus": "²H of atom 168", "is": "an H on metal", "neighbours_(and_how_many_O_each_metal_has)": "Ga at 1.67 Å (3 O), In at 1.88 Å (5 O); nearest O at 2.53 and 2.56 Å; H at 2.20 Å", "C_Q_MHz": {"r²SCAN": 0.088, "LAK": 0.091, "HSE06": 0.091}, "η": {"r²SCAN": 0.02, "LAK": 0.02, "HSE06": 0.01}}, {"nucleus": "¹⁷O of atom 139", "is": "the most changed O within 4 Å", "neighbours_(and_how_many_O_each_metal_has)": "Zn at 1.95 Å (3 O), Zn at 2.07 Å (4 O), In at 2.16 Å (5 O), In at 2.20 Å (5 O)", "from_the_defect_Å": 2.7, "in_the_perfect_film": "Zn at 1.96 Å (4 O), Zn at 2.05 Å (4 O), In at 2.13 Å (6 O), In at 2.24 Å (6 O)", "moved_from_there_Å": 0.19, "in_the_perfect_film_in_r²SCAN": {"C_Q_MHz": 2.22, "η": 0.31}, "C_Q_MHz": {"r²SCAN": 1.54, "LAK": 1.45, "HSE06": 1.52}, "η": {"r²SCAN": 0.73, "LAK": 0.82, "HSE06": 0.74}}, {"nucleus": "⁶⁷Zn of atom 61", "is": "the nearest metal to an H on metal", "neighbours": "O at 1.88, 1.95 and 2.05 Å; H at 1.75 Å; nearest metal Zn at 2.62 Å", "from_the_defect_Å": 1.75, "in_the_perfect_film": "O at 1.88, 1.96, 2.05 and 2.07 Å; nearest metal Zn at 2.75 Å", "moved_from_there_Å": 0.23, "in_the_perfect_film_in_r²SCAN": {"C_Q_MHz": -25.4, "η": 0.34}, "C_Q_MHz": {"r²SCAN": 22.7, "LAK": 23.1, "HSE06": 22.9}, "η": {"r²SCAN": 0.8, "LAK": 0.78, "HSE06": 0.83}}, {"nucleus": "⁷¹Ga of atom 26", "is": "the nearest metal to an H on metal", "neighbours": "O at 1.86, 1.90 and 1.91 Å; H at 1.67 and 2.05 Å; nearest metal Zn at 3.17 Å", "from_the_defect_Å": 1.67, "in_the_perfect_film": "O at 1.84, 1.84, 1.88 and 1.88 Å; nearest metal Zn at 3.14 Å", "moved_from_there_Å": 0.13, "in_the_perfect_film_in_r²SCAN": {"C_Q_MHz": 7.9, "η": 0.97}, "C_Q_MHz": {"r²SCAN": 22.4, "LAK": 22.7, "HSE06": 23.4}, "η": {"r²SCAN": 0.22, "LAK": 0.22, "HSE06": 0.18}}], "other_atoms_within_4_Å": {"columns": "the atom (and its neighbours), its distance from the defect in Å, C_Q in MHz in the perfect film in r²SCAN, the same here in r²SCAN, LAK and HSE06, and η here in r²SCAN", "rows": ["Zn 58 (3 O and 1 H, was 4 O) 1.78 25.9 20.1 20.5 20.4 0.55", "In 13 (5 O and 1 H, was 6 O) 1.88 -149 -93 -94 -90 0.79", "O 165 (Ga2Zn) 2.48 5.98 6.15 5.79 6.30 0.59", "O 81 (GaZn3) 2.53 -2.84 -2.20 -2.06 -2.33 0.91", "O 98 (InGaZn) 2.53 4.27 -4.45 -4.27 -4.61 0.93", "O 73 (InGa2) 2.56 5.22 5.16 4.90 5.36 0.68", "O 106 (InGa2) 2.65 5.94 6.35 5.89 6.62 0.35", "O 113 (InZn3) 2.67 2.24 1.29 1.32 1.25 0.44", "O 121 (In4, was In3) 2.78 3.67 3.12 2.90 3.32 0.46", "O 148 (In3Ga) 2.80 2.58 2.39 2.22 2.50 0.55", "O 161 (InGaZn) 2.89 5.59 5.49 5.10 5.68 0.13", "O 87 (InZn3) 3.00 2.40 2.76 2.63 2.85 0.47", "In 4 (6 O) 3.03 180 164 163 175 0.26", "Ga 27 (4 O) 3.07 12.3 12.9 12.9 13.4 0.92", "O 133 (Ga2Zn2) 3.20 4.57 4.65 4.46 4.78 0.84", "Ga 39 (4 O) 3.25 21.4 21.5 21.7 22.2 0.71", "In 12 (5 O) 3.52 -116 -118 -118 -124 0.77", "Zn 67 (4 O) 3.54 25.9 24.5 25.0 24.9 0.36", "O 122 (In2Zn2) 3.59 3.31 3.24 3.11 3.35 0.63", "Zn 54 (6 O) 3.84 11.6 -15.0 -15.4 -15.6 0.60", "Zn 60 (4 O) 3.89 22.8 24.5 25.0 24.7 0.24", "O 99 (In3Zn) 3.90 2.24 2.40 2.26 2.50 0.69", "Ga 47 (4 O) 3.93 -17.4 -16.7 -16.7 -17.3 0.88", "Zn 52 (4 O) 4.00 20.8 20.7 21.0 21.1 0.12"]}, "run_times": ["r²SCAN ground state, with core levels and field gradients, in VASP, 2 runs (168 to 169 atoms): 773 to 823 s each on 16 vCPUs (Intel Xeon).", "LAK ground state, with core levels and field gradients, in VASP (169 atoms): 805 s on 16 vCPUs (AMD EPYC).", "HSE06 ground state, with core levels and field gradients, in VASP (169 atoms): 2,482 s on 16 vCPUs (AMD EPYC)."]}